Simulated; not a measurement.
{"formula": "TmMg", "space_group": "Pm-3m", "property": "orbital make-up of the electronic states", "method": {"name": "r²SCAN, with Löwdin's projections of the states", "program": "our DFT code", "known_error": "In our tests on 61 crystals, our DFT code and VASP agreed within 0.05 eV on a centre and 1 point on a share nine times in ten, but another choice of orbitals often changes a share by 10 to 60% of itself, and typically moves a centre by 0.1 eV, or by 0.3 for an early metal's d and 0.7 for a metal's p."}, "notes": ["Our DFT code projects the states on free atoms' orbitals, made orthogonal by Löwdin's method, and our own script averages over energy, so counts and shares are approximate.", "A shell's centre is the mean energy of the middle 80% of its filled states, over all its element's atoms, and its marks are the means around their 10% and 90% points. Its count includes its share of the bonds, so a formally empty shell has one too.", "Energies are from the Fermi level, and states are counted down to −17 eV. A shell may have gaps between its marks, so its centre is a mean and needn't be a level. Weight in a distant band can pull a mark far out, and the centre too.", "Densities of states are of both spins, and are converged to about 5%, except beside narrow peaks and in dips. Those at the Fermi level are averaged over about 0.1 eV, so beside a steep edge they take in its tail.", "The rest of the states lies in shells that aren't named, such as most elements' outer s, or in no orbital, as between the atoms. Most metals' empty p shells aren't projected on, so their neighbours' counts and shares take in part of that weight.", "The d shell of Tm is wide enough to take in part of the neighbours' states, so its weight in the filled states and at the Fermi level can be too high.", "The remaining notes are on the crystal's structure and ground state.", "Tm is calculated as trivalent, with its 4f electrons held in the core, so their moment and levels are left out. Its PAW file is pslibrary's, regenerated with an added f projector that was set by agreement with VASP."], "structure": {"cell": {"a": 3.748}, "sites": [["Tm", "1a", 0, 0, 0], ["Mg", "1b", 0.5, 0.5, 0.5]], "relaxed_in": "r²SCAN", "starting_structure": "a measured one from the Crystallography Open Database"}, "values": {"filled_shells": {"Tm 5d": {"electrons_per_atom": 2.5, "centre_eV": -1.18, "lower_mark_eV": -2.9, "upper_mark_eV": -0.1}}, "states_at_the_fermi_level_per_eV_per_atom": 1.1, "mean_states_per_eV_per_atom_in_ranges_from_the_fermi_level": {"−1.5 to 0 eV": 0.78, "−0.3 to 0 eV": 1.14, "0 to 0.3 eV": 0.87, "0 to 1.5 eV": 0.73}, "shares_at_the_fermi_level_percent": {"Tm 5d": 79, "the rest": 21}, "states_at_the_fermi_level_per_eV_per_atom_of_its_element": {"Tm 5d": 1.74}}, "ground_state": {"method": "r²SCAN", "program": "our DFT code", "energy_above_hull_meV_per_atom": 0, "magnetic_order_without_4f_moments": "none"}, "notes_on_the_results": {"notes": ["Within 1.5 eV of the Fermi level the density of states, per eV and atom and averaged over about 0.1 eV, is highest (1.16) at −0.15 eV. It stays above half of that from −1.33 to +0.47 eV. Within 1.5 eV of the Fermi level it is lowest (0.50) at +0.95 eV."]}, "run_times": {"this_property": ["Our DFT code, r²SCAN single point with density of states (2 atoms, 10×10×10 k-mesh, 18×18×18 k-mesh for the density of states): 5 s on 4 vCPUs (AMD EPYC)."]}}